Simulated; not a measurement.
{"material": "amorphous Si₅₅B₂₉H₁₁C₅ at 2.268 g/cm³", "nominal_atomic_percent": {"B": 29.0, "C": 5.0, "H": 11.0, "Si": 55.0}, "how_its_cells_were_made": "Learned potentials (NEPs) cooled 6 melts of about 109 atoms (starting temperature 2400 to 2500 K) at 5.2 to 5.5 K/ps, at the stated density. Of several coolings of each, the amorphous one of lowest energy was annealed by the learned potential PET-MAD. The amorphous ones were 6 from NEP89. VASP, in r²SCAN+rVV10 without spin, then relaxed each glass's atoms at 0 K. Springs hindered gas molecules from forming while it was hot. The density is an input. So fast a quench leaves far more dangling bonds than a real film has, and the composition may really crystallise or unmix.", "cell": "Number 5 of 6. One cell's values scatter about the glass's.", "atoms_in_the_cell": {"B": 30, "C": 5, "H": 12, "Si": 58}, "structure": {"method": "A learned potential's quench, last relaxed in r²SCAN+rVV10 by our DFT code.", "cubic_cell_side_angstrom": 11.403, "positions_angstrom": {"B": [[3.11, 1.91, 1.16], [7.65, 7.88, 0.41], [3.69, 9.62, 1.2], [1.29, 8.29, 6.64], [2.04, 8.34, 4.13], [2.56, 8.33, 0.94], [7.27, 0.23, 8.78], [8.84, 7.64, 3.39], [7.4, 8.35, 2.06], [5.01, 3.13, 5.76], [6.54, 10.61, 10.02], [0.3, 6.36, 1.92], [6.98, 6.76, 1.55], [1.41, 9.26, 2.66], [6.43, 10.19, 8.32], [4.04, 7.89, 1.57], [5.1, 9.73, 9.32], [2.03, 1.16, 11.26], [5.69, 3.53, 4.25], [3.78, 1.18, 11.06], [7.27, 7.13, 3.23], [3.3, 6.2, 9.72], [3.25, 3.7, 1.03], [11.04, 8.57, 4.41], [1.14, 2.05, 10.04], [4.99, 1.96, 4.39], [7.96, 6.13, 0.29], [4.5, 2.63, 0.41], [2.71, 1.41, 9.59], [9.19, 6.92, 5.77]], "C": [[0.98, 8.35, 5.16], [2.08, 9.79, 1.42], [9.59, 8.03, 4.73], [11.28, 9.25, 2.98], [10.23, 5.96, 6.44]], "H": [[1.48, 6.15, 7.39], [7.29, 9.88, 10.63], [5.86, 1.12, 4.43], [9.1, 5.78, 0.2], [4.44, 7.73, 2.72], [11.16, 6.54, 6.59], [4.85, 8.58, 9.43], [4.44, 1.87, 5.58], [4.31, 6.76, 9.35], [6.81, 8.21, 11.03], [2.45, 8.2, 7.0], [3.21, 8.12, 4.72]], "Si": [[2.12, 6.93, 2.46], [6.68, 0.08, 0.53], [6.38, 2.35, 1.07], [10.89, 4.68, 5.2], [11.4, 8.93, 8.03], [8.33, 11.02, 3.77], [2.58, 11.38, 8.17], [3.54, 1.22, 3.08], [4.41, 10.41, 2.94], [10.56, 5.02, 2.83], [6.76, 3.28, 6.94], [3.67, 5.06, 2.45], [4.6, 10.45, 7.2], [9.5, 8.46, 11.18], [6.58, 0.37, 6.85], [8.23, 5.43, 2.5], [0.9, 3.68, 8.9], [7.27, 3.33, 3.07], [7.24, 6.91, 6.47], [0.05, 6.68, 11.34], [10.85, 3.09, 1.62], [1.59, 3.76, 5.15], [8.93, 2.32, 6.5], [6.44, 2.04, 8.89], [8.82, 1.85, 4.2], [10.53, 10.69, 6.82], [1.45, 3.09, 0.45], [5.13, 6.32, 1.13], [4.32, 2.6, 9.6], [10.92, 1.42, 3.18], [7.45, 3.16, 10.65], [2.11, 7.61, 10.54], [5.89, 7.22, 4.67], [1.54, 1.54, 4.32], [3.47, 4.33, 6.38], [4.48, 9.15, 5.0], [2.43, 5.3, 8.22], [0.97, 0.7, 6.46], [8.9, 9.65, 5.53], [9.44, 5.75, 8.19], [4.15, 4.68, 10.77], [11.34, 2.83, 6.9], [9.44, 8.03, 8.85], [7.12, 5.31, 8.1], [7.71, 8.91, 7.47], [10.27, 10.75, 2.46], [10.43, 7.85, 2.09], [1.16, 10.78, 0.13], [9.2, 0.64, 8.22], [10.2, 10.76, 0.12], [10.67, 4.93, 9.95], [4.54, 10.71, 11.03], [6.7, 10.18, 2.42], [10.61, 1.23, 10.02], [9.69, 3.11, 11.01], [6.65, 5.27, 10.42], [4.66, 5.23, 4.6], [1.57, 9.67, 9.5]]}}, "density": {"method": "It's an input.", "g_per_cm3": 2.27}, "pressure": {"method": "The static pressure at that density, in r²SCAN+rVV10 by our DFT code.", "known_error": "It was within 1.5 GPa of VASP's in 19 films. It depends on the quench, and isn't a prediction of a deposited film's stress.", "gpa": 1.0}, "thermal_conductivity": {"method": "Calculated by the harmonic theory of Allen and Feldman, in r²SCAN+rVV10 without spin, by our plane-wave PAW DFT code. That relaxed the cell's atoms again at its volume, to 0.003 eV/Å, and found its force constants by perturbation theory, at 500 eV and the k-point (¼, ¼, ¼). They were interpolated to 4×4×4 wavevectors. The long-ranged forces of the Born charges are left out in this cell, where the filled and empty levels at that k-point, which may be a defect's, lie within 0.5 eV, and the levels there are smeared by 0.05 eV. A mode's diffusivity sums its couplings to the others by the heat flux, and we gave that sum's delta function a Gaussian's standard deviation of 1.4 meV, which is four spacings of the lower half of the modes. The modes have Bose–Einstein statistics, and the structure is frozen at every temperature. Anharmonicity, the long free paths of sound waves, any electrons' heat and a film's interfaces are left out.", "known_error": "It failed its check, and can read far too low. For 17 films of silicon nitride, silicon and carbon at room temperature, it gave a median 0.7 of the measured value, and 0.4 to 1.0 for eight in ten. It told them apart no better than one constant does. Hydrogenated silicon came out at a third of the measured value, and a bulk diamond-like carbon at under a tenth. Three carbon films read 0.8 to 1.5 at room temperature, and 0.4 to 0.9 at 100 K.", "cautions": ["Some of these results are doubtful; see the notes after them."], "at_300_k_w_per_m_k": 0.711, "along_x_y_and_z_at_300_k_w_per_m_k": [0.674, 0.685, 0.776], "by_temperature_w_per_m_k": {"100 K": 0.398, "150 K": 0.54, "200 K": 0.625, "250 K": 0.678, "300 K": 0.711, "400 K": 0.75, "500 K": 0.77, "600 K": 0.782}, "notes_on_the_results": {"cautions": ["In this cell, halving or doubling the Gaussian changes the value at 100 K by 14%."]}}, "run_times": ["r²SCAN+rVV10 relaxation, perturbation theory and Allen–Feldman sums in our DFT code (105 atoms): 533 s on 16 vCPUs (AMD EPYC)."]}